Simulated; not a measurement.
{"formula": "Sr2CoMoO6", "space_group": "C2/m", "property": "surface energy and band edges", "of": {"face": "(0 0 1)", "termination": "half a plane of Co, with SrO2 at 1.08 Å beneath it as cut"}, "method": {"name": "r²SCAN+U (U = 2.3 eV on Co and 2.7 eV on Mo) on a slab", "program": "dft"}, "notes": ["The cut leaves half of one plane on each side, and a face that ends in a whole plane can have very different values.", "The cut breaks 22.2 Sr–O (2.63 to 3.10 Å) and 11.1 Co–O (2.08 Å) bonds per nm², for the two new faces together.", "In the slab, the orbitals that have a U started from the crystal's own filling. The free atoms were slightly shaken. The outer ions' other fillings weren't searched, and one may lie lower.", "The slab is bare and stoichiometric. A learned potential (PET-OMat) chose its cut and starting positions, from which r²SCAN+U relaxed it.", "The remaining notes are on the crystal's structure and ground state.", "In our tests on oxides, the gap in r²SCAN with a U missed measured ones by 0.5 eV on average, and was about as often too wide as too narrow.", "r²SCAN+U can choose the wrong magnetic order, or give one to a crystal that really has none.", "With a U, an order of the d orbitals can distort a crystal far more than it really does."], "caution": "Some of these results are doubtful; see the notes after them.", "values": {"surface_energy_J_per_m2": null, "ionisation_energy_eV": null, "electron_affinity_eV": null}, "structure": {"cell": {"a": 9.689, "b": 5.58, "c": 5.632, "beta": 125.52}, "sites": [["Sr", "4i", 0.2512, 0, 0.7553], ["Co", "2a", 0, 0, 0], ["Mo", "2d", 0, 0.5, 0.5], ["O", "4i", 0.2602, 0, 0.3149], ["O", "8j", 0.0289, 0.2593, 0.7677]], "relaxed_in": "r²SCAN+U (U = 2.3 eV on Co and 2.7 eV on Mo)", "starting_structure": "a calculated one from the Materials Project", "slab": {"atoms": 60, "thickness_A": 13.8, "surface_cell": {"a": 5.58, "b": 9.69, "gamma": 90.0}}}, "ground_state": {"method": "r²SCAN+U", "program": "dft", "energy_above_hull_meV_per_atom": 0, "magnetic_order": "antiferromagnetic"}, "notes_on_the_results": {"notes": ["The slab, or the cell that it's set against, may not have kept the crystal's state of spins and orbitals. More than 3.5 Å below the face, neighbouring atoms move 0.5 Å against each other as the slab relaxes, so it may no longer be a piece of this crystal. So its figures are unreliable, and none is given as a value.", "The remaining notes are on the crystal's structure and ground state.", "The crystal's relaxation began in space group Fm-3m with 10 atoms in the primitive cell, and didn't keep that symmetry."], "on_the_method": {"known_error": "None applies, since it gives no value."}}, "run_times": {"this_property": ["The learned potential PET-OMat, first guess at the structure, which DFT may not use (20 atoms): 13 s on 4 vCPUs (Intel Xeon).", "The learned potential PET-OMat, screening and relaxations of candidate slabs, 4 runs: from 2.3 min (at most 96 atoms, 1 face) to 7.8 min (at most 200 atoms, 2 faces) on 16 vCPUs (AMD EPYC), summing to 21 min.", "r²SCAN+U relaxation in a fixed cell, 8 runs (spin-polarised): from 52 s (20 atoms, 81 k-points, 5 steps) to 14 min (120 atoms, 4 k-points, cell with vacuum, 8 steps) on 16 vCPUs (AMD EPYC), summing to 45 min.", "r²SCAN+U single point, 9 runs (spin-polarised): from 17 s (20 atoms, 72 k-points) to 6.0 min (120 atoms, 12 k-points, cell with vacuum) on 16 vCPUs (AMD EPYC), summing to 23 min.", "r²SCAN+U single point with band energies, 2 runs (120 atoms, spin-polarised, cell with vacuum): 10 min (9 k-points, bands at 14 k-points) and 11 min (12 k-points, bands at 22 k-points) on 16 vCPUs (AMD EPYC).", "r²SCAN+U single point with band energies (20 atoms, 30 k-points, bands at 1 k-point, spin-polarised): 27 s on 4 vCPUs (AMD EPYC).", "HSE06 single point with band energies (20 atoms, 30 k-points, bands at 3 k-points, spin-polarised): 87 s on 16 vCPUs (AMD EPYC).", "HSE06 single point, with its SCF unconverged, 2 runs (80 atoms, 6 k-points, spin-polarised, cell with vacuum): 11 to 24 min each on 32 vCPUs (AMD EPYC).", "Together these used 48 vCPU-hours.", "These runs were for 3 cuts of its faces together."]}}